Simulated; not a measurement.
{"film": "amorphous Ga–Zn oxide (Ga:Zn = 5:1)", "defect": "one H in an oxygen vacancy", "method": "Plane-wave PAW DFT in VASP 6.6.1, with the potentials In_d, Ga_d_GW, Zn, O and H, at 450 eV, in a periodic amorphous cell of about 72 metal atoms, made self-consistent at the one k-point (¼, ¼, ¼). Each run begins with a rough one in PBEsol, which in a charged cell gives a BRMIX warning, as it starts from neutral atoms. Every run is a single point at a structure that r²SCAN relaxed in our DFT code, in a cell that a learned potential had quenched. A defect's structure is a minimum from a search about one site. It needn't be the lowest there, nor its charge the stable one. The cell has one defect for about 100 O, and a uniform background cancels any charge. Its O are matched to the perfect film's by the least movement, which also names any vacant site, and a distance from the defect is from the nearest of that site and its H. r²SCAN and LAK are meta-GGAs, and HSE06 is a screened hybrid. A quadrupole coupling, as NMR sees it, is C_Q = eQV_zz/h, where V_zz is the largest principal value in size of the electric field gradient at the nucleus, with the atoms at rest and no spin. η is that tensor's asymmetry, from 0 to 1, and near 1 the sign of C_Q means little. Q is 2.85783 for ²H, −25.58 for ¹⁷O, 772 for ¹¹⁵In, 107 for ⁷¹Ga and 122 for ⁶⁷Zn, in mb (Pyykkö, Mol. Phys. 116, 1328, 2018), the last good to 8%. The cores are frozen, so their polarisation is left out. The atoms described are any H, any hydroxyl's O, the nearest metal to any H on metal and, where electrons are trapped, the nearby metal or pair of metals whose spheres gain most s electrons in r²SCAN. Beside an H, those must also match the metals that hold the electrons in our DFT code. If that leaves no O or no metal, the most changed one is added, which is that within 4 Å whose 1s level the defect moves most, up or down. In, Ga and Zn count as bonded to O within 2.65, 2.35 and 2.5 Å, and to H within 2.45, 2.2 and 2.25, and H to O within 1.3.", "film's_making": "The film is modelled by 8 cubic, periodic and stoichiometric cells of 174 atoms, with no surface and no hydrogen of their own. A learned potential cooled each from a melt, at 10 K/ps from 1,900 to 700 K, at no pressure. r²SCAN relaxed the cells to zero pressure, though a cube keeps a shear stress of about 1 GPa, and aged them: it put a vacancy (neutral, and +2) or a proton at each O, or a hydride beside each metal atom, relaxed, undid that and relaxed again, and kept any form that was over 0.04 eV lower with no O–O or metal–metal bond. A wider search can still find lower ones. A sputtered or ALD film isn't made so, and its structure may differ.", "known_errors": "Against PySCF's r²SCAN with all electrons in 11 small molecules, the gradients at In, Ga and Zn were on average 10 to 12% too small with the usual potentials, and 2 to 4% with semicore ones, which free the next s and p shells. With either they were about 4% too small at O, and 3% too large at H. In four cells of amorphous InGaZnO₄, semicore potentials raised In's by 10%, Ga's by 9% and Zn's by 4%. No value here is corrected for that. In five defects' cells with the usual potentials, a cutoff of 600 eV or four k-points moved an element's in r²SCAN by under 1% on average. No larger cell was tried, and no second code has repeated a film.", "lab_check": "Against seven measured couplings of Zn, Ga and O in crystalline oxides and hydroxides, r²SCAN's median miss was 20%, which misses our bar of 15%, LAK's 20% and HSE06's 18%. r²SCAN's were 20 to 26% too small at three Ga, 43% at the one Zn, and up to 17% too large at three O. With semicore potentials, which we tried afterwards, its median miss was 18%. We found none at In or H, or in a film.", "series": "Quadrupole couplings: single H atoms in oxygen vacancies in amorphous Ga–Zn oxide (Ga:Zn = 5:1)", "cell": {"name": "cell 8, site 161", "atoms_with_no_defect": "Ga60 Zn12 O102", "side_Å": 12.8, "film's_density_g/cm³": 5.2}, "charge": "+1", "hydrogen_is": "H on metal", "metals_about_the_vacant_site_in_the_perfect_film": "Ga2Zn", "atoms_within_4_Å_of_the_defect_or_described_below,_by_their_numbers_in_this_cell,_xyz_in_Å": "the vacant site: -0.38 0.01 -0.23; H 173: 0.00 0.00 0.00; Ga 38: 0.94 -1.42 0.04; Ga 3: 0.51 1.39 0.92; Zn 71: -2.73 -0.54 -1.30; O 137: 0.11 0.66 2.57; O 99: -0.68 2.64 0.29; O 127: 0.63 -2.18 -1.59; O 151: 2.62 -0.87 0.27; O 165: 2.12 1.80 0.20; O 92: 0.48 -2.32 1.51; O 108: -2.14 -2.22 -0.63; Ga 12: -0.45 -1.19 2.58; O 152: -1.79 0.26 -2.94; O 129: -2.13 -1.41 1.96; Ga 13: -0.20 1.14 -3.32; O 100: 1.36 0.20 -3.09; Ga 54: 3.37 0.62 -0.65; Ga 32: -0.96 -3.16 -1.66; O 171: -0.14 2.91 -2.62; Ga 2: 0.11 3.75 -1.02; Ga 45: 2.02 -1.73 -2.79; O 148: -4.11 0.68 -1.01", "nuclei": [{"nucleus": "²H of atom 173", "is": "an H on metal", "neighbours_(and_how_many_O_each_metal_has)": "Ga at 1.70 Å (3 O), Ga at 1.74 Å (3 O); nearest O at 2.65 and 2.74 Å", "C_Q_MHz": {"r²SCAN": 0.061, "LAK": 0.063, "HSE06": 0.063}, "η": {"r²SCAN": 0.46, "LAK": 0.44, "HSE06": 0.46}}, {"nucleus": "¹⁷O of atom 108", "is": "the most changed O within 4 Å", "neighbours_(and_how_many_O_each_metal_has)": "Ga at 1.83 Å (4 O), Zn at 1.91 Å (3 O), Ga at 1.99 Å (5 O)", "from_the_defect_Å": 2.87, "in_the_perfect_film": "Ga at 1.82 Å (4 O), Ga at 1.96 Å (5 O), Zn at 2.00 Å (4 O)", "moved_from_there_Å": 0.1, "in_the_perfect_film_in_r²SCAN": {"C_Q_MHz": 5.69, "η": 0.23}, "C_Q_MHz": {"r²SCAN": 5.89, "LAK": 5.54, "HSE06": 6.03}, "η": {"r²SCAN": 0.23, "LAK": 0.26, "HSE06": 0.21}}, {"nucleus": "⁷¹Ga of atom 38", "is": "the nearest metal to an H on metal", "neighbours": "O at 1.78, 1.79 and 1.83 Å; H at 1.70 Å; nearest metal Ga at 2.90 Å", "from_the_defect_Å": 1.7, "in_the_perfect_film": "O at 1.81, 1.81, 1.83 and 1.86 Å; nearest metal Ga at 2.89 Å", "moved_from_there_Å": 0.23, "in_the_perfect_film_in_r²SCAN": {"C_Q_MHz": 10.6, "η": 0.76}, "C_Q_MHz": {"r²SCAN": 23.7, "LAK": 23.6, "HSE06": 24.8}, "η": {"r²SCAN": 0.19, "LAK": 0.2, "HSE06": 0.2}}], "other_atoms_within_4_Å": {"columns": "the atom (and its neighbours), its distance from the defect in Å, C_Q in MHz in the perfect film in r²SCAN, the same here in r²SCAN, LAK and HSE06, and η here in r²SCAN", "rows": ["Ga 3 (3 O and 1 H, was 4 O) 1.74 -8.6 26.3 26.5 27.4 0.55", "Zn 71 (3 O, was 4 O) 2.64 22.6 42.6 43.4 43.5 0.78", "O 137 (Ga3) 2.65 6.08 6.15 5.64 6.41 0.07", "O 99 (Ga3) 2.70 4.34 4.78 4.46 5.00 0.68", "O 127 (Ga3) 2.77 6.11 6.17 5.75 6.39 0.13", "O 151 (Ga3) 2.77 5.48 5.47 5.13 5.62 0.57", "O 165 (Ga3) 2.78 5.15 4.99 4.61 5.22 0.88", "O 92 (Ga2Zn) 2.82 5.45 5.51 5.19 5.68 0.17", "Ga 12 (4 O) 2.88 15.3 16.6 16.6 17.4 0.44", "O 152 (Ga2Zn) 3.06 5.76 6.36 5.97 6.57 0.40", "O 129 (Ga3) 3.15 4.41 4.32 3.97 4.51 0.83", "Ga 13 (4 O) 3.29 20.9 18.1 18.2 18.8 0.20", "O 100 (Ga3) 3.35 4.94 5.04 4.72 5.24 0.81", "Ga 54 (5 O) 3.48 18.7 17.1 17.2 -17.6 0.99", "Ga 32 (4 O) 3.52 10.8 -9.6 -9.5 -10.1 0.96", "O 171 (Ga3) 3.77 5.50 5.52 5.10 5.78 0.23", "Ga 2 (4 O) 3.85 21.0 20.5 20.6 21.1 0.67", "Ga 45 (5 O) 3.85 -7.2 -7.9 -8.1 -8.3 0.20", "O 148 (GaZn2, was Ga2Zn) 3.86 5.39 4.32 4.00 4.50 0.86"]}, "run_times": ["r²SCAN ground state, with core levels and field gradients, in VASP, 2 runs (174 atoms): 632 to 838 s each on 16 vCPUs (AMD EPYC, Intel Xeon).", "LAK ground state, with core levels and field gradients, in VASP (174 atoms): 690 s on 16 vCPUs (Intel Xeon).", "HSE06 ground state, with core levels and field gradients, in VASP (174 atoms): 3,414 s on 16 vCPUs (AMD EPYC)."]}